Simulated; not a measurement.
{"property": "XPS core-level shifts at a defect", "host": "wurtzite GaN", "formula": "GaN", "space_group": "P6_3mc", "defect": "an interstitial F", "symbol": "F_i(-1)", "charge": -1, "series": ["Core-level shifts of F in wurtzite GaN", "Core-level shifts of the host's atoms around an interstitial guest in wurtzite GaN"], "method": "Every value is calculated by DFT, and not measured, in the plane-wave PAW program VASP 6.6.1. The cell has 156 sites, on a lattice from r²SCAN in our DFT code, with one mean-value k-point, a cutoff of 410 eV, a finer grid for the density than usual and the PAW files F, Ga_d_GW and N. The start is the lowest state of this charge in an earlier search of many sites, shapes and spins, in r²SCAN and HSE06. Its relaxation is in the meta-GGA r²SCAN, as a closed shell. That state's bonds, charges and core levels are used to choose at most three atoms, within 5.5 Å of the defect. On that structure, r²SCAN, the screened hybrid HSE06 and the GGA PBEsol give each one's binding energy as the difference of two total energies (ΔSCF), without and with a whole core hole. Its electron leaves the cell, the valence electrons relax, and the atoms and the other core electrons are held. The hole has no spin, and there is no spin–orbit coupling. Such an energy holds a constant of the PAW file, so only its shift is given, from a reference in the same supercell. Our own code aligns each cell with the perfect one by its far atoms' core levels, and takes out the potential of a charged defect's images, as Kumagai and Oba's point charges (Phys. Rev. B 89, 195205) in the crystal's calculated static permittivity. Bader charges are from critic2, with the smooth valence density summed in the whole density's basins, so they can differ from all-electron ones. The warm-ups start from neutral atoms' density, which in a charged cell draws a harmless warning from VASP's mixer (BRMIX).", "definitions": "A positive shift is to a higher binding energy. It's that between two peaks of one sample, with one Fermi level, in the limit of few defects. A defect that moves the Fermi level also moves all the peaks together, which isn't counted. A charged defect's own potential is counted, with no screening by free carriers or by a nearby defect of the other sign. The initial-state part is from the Kohn–Sham core level in the ground state, and the screening part is the rest, which is negative where the electrons screen the hole better than at the reference. The final state is the one that an SCF with a closed shell reached, and there are no satellites, widths or intensities. Few atoms lie beside a dilute defect, so a shift doesn't show that its peak could be seen. A small v is a vacancy.", "lab_check": "This method missed its lab check, whose mark was a mean miss of 25%. On 36 shifts of a host's atom with one or two known bonds changed, r²SCAN's mean miss was 0.63 eV, or 56% of the measured shifts' mean size (59% in HSE06 and 52% in PBEsol). Of the 34 that were measured at 0.3 eV or more, it gave 33 the right sign and 1 almost no shift, but it gave the smaller shift of Si–H in silicon the wrong sign. All are lines of O, C, Si, Ge or As, so no metal's line was checked, and none was measured at a lone defect in a bulk crystal. They are of the same bond at a surface, at an interface or in a film, where its strain, screening and charge differ. Our shift was too large in 13 of the 14 where our defect was charged (mostly O–H), and too small in 15 of the 22 where it was neutral. On 6 shifts between two forms of a guest, mostly in heavily doped or implanted samples, r²SCAN's mean miss was 2.55 eV (89%), with every sign right. Most of that miss is from two shifts in SiO₂ between forms of opposite charge, which it made about 2.5 times too large.", "known_error": "In our tests in r²SCAN, a cell about twice as large moved 35 shifts at 16 charged defects by a mean 0.02 eV (1.5% of their mean size) and at most 0.08, and 12 shifts at 6 neutral ones by a mean 0.04 eV (6%) and at most 0.15, at a deep defect in silicon. A cutoff of 600 eV with harder PAW files for the light elements moved 20 shifts by a mean 0.01 eV (0.7%). Like atoms' core levels in the perfect cells differ by up to 0.04 eV, and mostly by under 0.01, so a shift of under 0.1 eV means little. Searching 61 defects again, with three times the random moves, found a lower state at 7 of their 183 stable charges (4%).", "notes": ["A list of an atom's neighbours stops at twelve or fourteen, and may skip mere contacts, so more atoms can lie within its range of lengths."], "lines": [{"line": "F 1s", "atom": "F1", "which": "the defect's own F", "neighbours_in_r²SCAN": "6 Ga at 1.98 to 2.56 Å and 6 N at 2.31 to 2.43 Å", "Bader_charge_in_r²SCAN_e": -0.84, "against": "the line of F_N(+2) in the same crystal", "shift_eV": {"r²SCAN": -3.53, "HSE06": -3.66, "PBEsol": -3.31}, "agreement_between_methods": "The three methods agree on the sign. They span 0.35 eV, or 10% of their mean size.", "parts_in_r²SCAN_eV": {"initial_state": -4.13, "screening": 0.6}, "alignment_and_images_included_in_r²SCAN_eV": -0.95, "reference_sites_in_r²SCAN": [{"neighbours": "4 Ga at 2.19 to 2.28 Å", "Bader_charge_e": -0.83}]}, {"line": "Ga 2p", "atom": "Ga3", "which": "the Ga whose bonds the defect changes most, or one of several such, which is on or near a site of its own, 2.0 Å from the nearest part of the defect", "neighbours_in_r²SCAN": "4 N at 1.97 to 2.02 Å and 1 F at 1.98 Å", "Bader_charge_in_r²SCAN_e": 1.69, "against": "the line of Ga in the perfect crystal", "shift_eV": {"r²SCAN": -0.5, "HSE06": -0.51, "PBEsol": -0.52}, "agreement_between_methods": "The three methods agree on the sign. They span 0.02 eV, or 4% of their mean size.", "parts_in_r²SCAN_eV": {"initial_state": -0.59, "screening": 0.09}, "alignment_and_images_included_in_r²SCAN_eV": -0.28, "reference_sites_in_r²SCAN": [{"neighbours": "4 N at 1.95 Å", "Bader_charge_e": 1.61}]}, {"line": "N 1s", "atom": "N8", "which": "of the N at and around the defect, the one with the largest initial-state shift, which is on or near a site of its own, 2.4 Å from the nearest part of the defect", "neighbours_in_r²SCAN": "4 Ga at 1.91 to 2.00 Å and 1 F at 2.43 Å", "Bader_charge_in_r²SCAN_e": -1.62, "against": "the line of N in the perfect crystal", "shift_eV": {"r²SCAN": -0.78, "HSE06": -0.79, "PBEsol": -0.76}, "agreement_between_methods": "The three methods agree on the sign. They span 0.03 eV, or 4% of their mean size.", "parts_in_r²SCAN_eV": {"initial_state": -0.81, "screening": 0.03}, "alignment_and_images_included_in_r²SCAN_eV": -0.28, "reference_sites_in_r²SCAN": [{"neighbours": "4 Ga at 1.95 Å", "Bader_charge_e": -1.61}]}], "structure_in_r²SCAN": {"shape": "One F lies between the sites, with 6 Ga at 1.98 to 2.56 Å and 6 N at 2.31 to 2.43 Å.", "largest_force_eV_per_Å": 0.03, "triplet_above_the_closed_shell_at_this_structure_and_k_point_eV": 3.14, "nearest_and_most_shifted_atoms": {"columns": "atom, x, y and z (Å from the defect's middle), Bader charge (e), and initial-state shift (eV; F 1s, Ga 2p and N 1s) from its own site in the perfect crystal, or for one of the defect's own atoms from its reference", "rows": ["F1 0.000 0.000 0.000 -0.84 -4.13", "Ga2 -1.575 -0.908 -0.776 +1.69 -0.59", "Ga3 0.002 1.819 -0.776 +1.69 -0.59", "Ga4 1.575 -0.910 -0.775 +1.69 -0.59", "N5 1.685 -0.975 1.241 -1.58 -0.74", "N6 -0.001 1.948 1.240 -1.58 -0.74", "N7 -1.689 -0.972 1.240 -1.58 -0.74", "N8 -1.657 0.960 -1.489 -1.62 -0.81", "N9 1.661 0.957 -1.488 -1.61 -0.81", "N10 0.000 -1.915 -1.490 -1.61 -0.81", "Ga11 1.577 0.911 1.799 +1.61 -0.36", "Ga12 -0.003 -1.822 1.799 +1.61 -0.36", "Ga13 -1.580 0.914 1.799 +1.61 -0.36", "Ga14 -3.197 1.846 -0.798 +1.61 -0.43", "Ga15 3.199 1.846 -0.798 +1.61 -0.43", "Ga16 0.000 -3.693 -0.800 +1.61 -0.43"]}, "references": {"F_N(+2)": "One F lies on a 4-fold site of N, with 4 Ga at 2.19 to 2.28 Å."}, "primitive_cell_Å": ["3.1839 0.0000 0.0000", "-1.5920 2.7574 0.0000", "0.0000 0.0000 5.1846"], "supercell_matrix": [[3, -1, 1], [-2, -3, 2], [1, -2, -2]], "nearest_image_Å": 12.6}, "run_times": ["r²SCAN relaxation in VASP, with core levels and a triplet's single point, 2 runs (156 to 157 atoms): 833 to 1,129 s each on 16 vCPUs (AMD EPYC).", "r²SCAN relaxation of the perfect cell in VASP, with core levels (156 atoms): 701 s on 16 vCPUs (AMD EPYC).", "r²SCAN single point in VASP, and its Bader charges in critic2, 3 runs (156 to 157 atoms): 605 to 791 s each on 16 vCPUs (AMD EPYC, Intel Xeon).", "r²SCAN single points without a core hole and with each, in VASP, from a semilocal warm-up, 4 runs (156 to 157 atoms): 970 to 1,629 s each on 16 vCPUs (AMD EPYC).", "HSE06 single point without a core hole, in VASP, from a semilocal warm-up, 3 runs (156 to 157 atoms): 2,753 to 3,532 s each on 16 vCPUs (AMD EPYC).", "HSE06 single point with a core hole, in VASP, from a semilocal warm-up, 6 runs (156 to 157 atoms): 1,786 to 3,754 s each on 16 vCPUs (AMD EPYC, Intel Xeon).", "PBEsol single points without a core hole and with each, in VASP, from a semilocal warm-up, 4 runs (156 to 157 atoms): 486 to 1,126 s each on 16 vCPUs (AMD EPYC).", "PBEsol single point without a core hole, in VASP, from a semilocal warm-up (156 atoms): 181 s on 16 vCPUs (Intel Xeon)."]}